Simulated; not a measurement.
{"formula": "Ba2Ti2O5", "space_group": "P4/mmm", "property": "a calculation that gave no result", "of": {"calculation": "magnetocrystalline anisotropy", "settings": {"functional": "r2SCAN", "self-consistent": false}}, "method": {"name": "magnetocrystalline anisotropy, for the crystal as relaxed in r²SCAN+U (U = 1.4 eV on Ti)", "program": "dft"}, "notes": ["The remaining notes are on the crystal's structure and ground state.", "r²SCAN+U can choose the wrong magnetic order, or give one to a crystal that really has none.", "A U can give moments to a compound with one d electron that really has none, as it does the metal SrVO₃, and VO₂, whose ions really pair."], "caution": "The crystal's structure or ground state is in some doubt; see the notes after the results.", "structure": {"cell": {"a": 3.981, "c": 8.2}, "sites": [["Ba", "1a", 0, 0, 0], ["Ba", "1b", 0, 0, 0.5], ["Ti", "2h", 0.5, 0.5, 0.2396], ["O", "1c", 0.5, 0.5, 0], ["O", "4i", 0, 0.5, 0.2575]], "relaxed_in": "r²SCAN+U (U = 1.4 eV on Ti)", "starting_structure": "a calculated one from the Open Quantum Materials Database"}, "ground_state": {"method": "r²SCAN+U", "program": "dft", "energy_above_hull_meV_per_atom": 60, "magnetic_order": "antiferromagnetic"}, "notes_on_the_results": {"notes": ["The anisotropy is not settled, since the spins' response to spin–orbit coupling could not be solved.", "The remaining notes are on the crystal's structure and ground state.", "Another structure of this formula, one from the Materials Project in space group Imma, lies 12 meV per atom below the crystal.", "The lowest calculated mixture of competing phases rests on the fitted energy of Ti, with which that metal's compounds are usually off by 0.1 eV for each of its atoms, and seldom by over 0.3. Alloys and other metal-rich compounds of Ti are left out in r²SCAN+U, and one of them might lower the mixture.", "The crystal comes out as a metal with its U, which suits insulators: a U favours moments, and an order of charges or orbitals that would open a gap can be missed."]}, "run_times": {"this_calculation": ["r²SCAN single point with force-theorem magnetic anisotropy, stopped by an error (18 atoms, 200 k-points, spin-polarised): 39 s on 16 vCPUs (AMD EPYC)."]}}